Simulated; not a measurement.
{"formula": "Li7Ge2", "space_group": "Cmmm", "property": "orbital make-up of the electronic states", "method": {"name": "r²SCAN, with Löwdin's projections of the states", "program": "our DFT code", "known_error": "In our tests on 61 crystals, our DFT code and VASP agreed within 0.05 eV on a centre and 1 point on a share nine times in ten, but another choice of orbitals often changes a share by 10 to 60% of itself, and typically moves a centre by 0.1 eV, or by 0.3 for an early metal's d and 0.7 for a metal's p."}, "notes": ["Our DFT code projects the states on free atoms' orbitals, made orthogonal by Löwdin's method, and our own script averages over energy, so counts and shares are approximate.", "A shell's centre is the mean energy of the middle 80% of its filled states, over all its element's atoms, and its marks are the means around their 10% and 90% points. Its count includes its share of the bonds, so a formally empty shell has one too.", "Energies are from the Fermi level, and states are counted down to −17 eV. A shell may have gaps between its marks, so its centre is a mean and needn't be a level. Weight in a distant band can pull a mark far out, and the centre too.", "Densities of states are of both spins, and are converged to about 5%, except beside narrow peaks and in dips. Those at the Fermi level are averaged over about 0.1 eV, so beside a steep edge they take in its tail.", "The remaining notes are on the crystal's structure and ground state.", "A real form can lie above another if it is made at high pressure or temperature. DFT can also misrank two forms, as r²SCAN puts rutile above anatase, and hcp Co above bcc."], "caution": "Some of these results are doubtful; see the notes after them.", "structure": {"cell": {"a": 9.16, "b": 13.179, "c": 4.477}, "sites": [["Li", "2a", 0, 0, 0], ["Li", "2c", 0.5, 0, 0.5], ["Li", "4g", 0.3399, 0, 0], ["Li", "4j", 0, 0.1722, 0.5], ["Li", "8p", 0.1831, 0.161, 0], ["Li", "8q", 0.1574, 0.3423, 0.5], ["Ge", "4h", 0.154, 0, 0.5], ["Ge", "4i", 0, 0.3204, 0]], "relaxed_in": "r²SCAN", "starting_structure": "a calculated one from the Materials Project"}, "values": {"filled_shells": {"Ge 4s": {"electrons_per_atom": 1.6, "centre_eV": -8.14, "lower_mark_eV": -9.4, "upper_mark_eV": -5.6}, "Ge 4p": {"electrons_per_atom": 4.1, "centre_eV": -1.93, "lower_mark_eV": -3.3, "upper_mark_eV": -0.8}}, "states_at_the_fermi_level_per_eV_per_atom": 0.11, "mean_states_per_eV_per_atom_in_ranges_from_the_fermi_level": {"−1.5 to 0 eV": 0.28, "−0.3 to 0 eV": 0.1, "0 to 0.3 eV": 0.13, "0 to 1.5 eV": 0.18}, "shares_at_the_fermi_level_percent": {"Ge 4p": 47, "Ge 4s": 2, "the rest": 51}, "states_at_the_fermi_level_per_eV_per_atom_of_its_element": {"Ge 4s": 0.01, "Ge 4p": 0.23}}, "ground_state": {"method": "r²SCAN", "program": "our DFT code", "energy_above_hull_meV_per_atom": 19, "magnetic_order": "none"}, "notes_on_the_results": {"notes": ["Within 1.5 eV of the Fermi level the density of states, per eV and atom and averaged over about 0.1 eV, is highest (0.47) at −1.25 eV. Within 1.5 eV of the Fermi level it is lowest (0.100) at +0.50 eV.", "The rest of the states lies in shells that aren't named, such as most elements' outer s, or in no orbital, as between the atoms. At the Fermi level it is so large that the named shells are a poor description. Most metals' empty p shells aren't projected on, so their neighbours' counts and shares take in part of that weight.", "The remaining notes are on the crystal's structure and ground state.", "Another structure of this formula, one built by analogy with a form of Li₇Pb₂, in space group P-3m1, lies 9 meV per atom below the crystal."]}, "run_times": {"this_property": ["Our DFT code, r²SCAN single point with density of states (18 atoms, 200 k-points, 1,215-point k-mesh for the density of states): 24 s on 16 vCPUs (AMD EPYC)."]}}